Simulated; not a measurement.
{"formula": "LaCuO2", "space_group": "R-3m", "property": "electric field gradients and quadrupole couplings", "method": {"name": "r²SCAN", "program": "dft", "known_error": "In our tests on 74 crystals, 83 quadrupole couplings of various elements lay typically 10% from the measured ones, and within 25% four times in five, though small ones can be far off."}, "notes": ["The gradients are for atoms at rest. Vzz is the tensor's principal value of largest size. A coupling is the size of eQVzz/h, for the isotope's tabulated quadrupole moment Q (Stone, IAEA, INDC(NDS)-0833, 2021).", "The remaining notes are on the crystal's structure and ground state.", "r²SCAN binds monovalent Cu in oxides too weakly against divalent Cu and the metal, by about 0.1 eV for each Cu atom in our test against measurement. So it makes Cu₂O unstable against CuO and Cu, though the real one is stable.", "r²SCAN puts Cu's and Ag's filled d levels too high, so such a compound's gap is typically 0.8 to 1.5 eV too narrow, and can close."], "values": {"sites": {"La": {"Vzz_1e21_V_per_m2": 24.5, "asymmetry": 0.0, "isotope": "139La", "quadrupole_coupling_size_MHz": 122, "highest_NQR_line_MHz": 26.2}, "Cu": {"Vzz_1e21_V_per_m2": -9.53, "asymmetry": 0.0, "Vzz_axis": "along c (towards a neighbouring O)", "isotope": "63Cu", "quadrupole_coupling_size_MHz": 50.7, "highest_NQR_line_MHz": 25.4}, "O": {"Vzz_1e21_V_per_m2": 5.2, "asymmetry": 0.0, "isotope": "17O", "quadrupole_coupling_size_MHz": 3.22, "highest_NQR_line_MHz": 0.965}}}, "structure": {"cell": {"a": 3.852, "c": 16.89}, "sites": [["La", "3a", 0, 0, 0], ["Cu", "3b", 0, 0, 0.5], ["O", "6c", 0, 0, 0.3937]], "relaxed_in": "r²SCAN", "starting_structure": "a measured one from the Crystallography Open Database"}, "ground_state": {"method": "r²SCAN", "program": "dft", "energy_above_hull_meV_per_atom": 19, "magnetic_order": "none"}, "notes_on_the_results": {"notes": ["By Löwdin's projections, Cu's d orbitals hold 9.61 electrons, and dxy + dx²−y² − (dxz + dyz)/2 − dz² is +0.34, with z along the axis of Vzz. These counts move charge from anions to cations, so they compare only between sites with like neighbours, and to about 0.03 electron. A positive imbalance makes Vzz more positive, but uneven p orbitals, which aren't counted, often outweigh it."]}, "run_times": {"this_property": ["r²SCAN single point with electric field gradients (4 atoms, 675 k-points): 5 s on 4 vCPUs (AMD EPYC).", "r²SCAN single point (4 atoms, 675 k-points): 5 s on 4 vCPUs (AMD EPYC).", "Together these used 40 vCPU-seconds."]}}